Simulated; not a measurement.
{"formula": "AgBi3", "space_group": "Imm2", "property": "optical response and colour of a metal", "method": {"name": "r²SCAN+rVV10", "program": "dft", "known_error": "In our tests on 21 metals, its reflectance near 633 nm missed the measured one by 4 percentage points in the median, but by 19 to 28 in copper, TiN and AuAl₂, and in an earlier test by 38 in VN."}, "notes": ["The spectrum is that of independent particles, without local fields or spin–orbit coupling. The free electrons' damping isn't calculated, but taken as 0.1 eV. The transitions between bands are smeared by 0.1 eV, and their lifetimes, which would smooth peaks and dips, are left out.", "A reflectance is a flat surface's at normal incidence, and the colour is that of its mirror reflection in daylight. They and ε are means over polarisations. The film is free-standing and has that mean ε, and the sunlight is AM1.5G. The sphere is far smaller than the wavelength, and a value for a range is a mean over photon energy. The dip is the lowest clear local minimum from 390 to 750 nm, and its place is only rough.", "r²SCAN+rVV10 puts the filled d bands of Ag too high, so any transitions from them begin too low, in a true metal by some tenths of an eV. Local fields would change ε most for light polarised perpendicular to its layers.", "The lowest plasmon is taken as the first energy at which ε₁ rises through zero with an ε₂ under 2, or under 5 if that zero is sharp. The strongest peak of energy loss can lie far higher. Over 8 eV ε₁ often grazes zero, so the plasmon can be many eV wide, and another zero could have counted. Its energy hasn't been tested against measurement."], "values": {"unscreened_plasma_energy_of_free_electrons_eV": 6.07, "least_unscreened_plasma_energy_over_polarisations_eV": 4.92, "polarisation_of_plasmon_and_onset": "along a", "lowest_plasmon_eV": 12.11, "interband_onset_eV": null, "reflectance_percent": {"450 nm": 66, "550 nm": 70, "633 nm": 69, "650 nm": 69}, "permittivity_at_633_nm": {"ε1": -14, "ε2": 24}, "dip_in_reflectance": {"wavelength_nm": 420, "reflectance_percent": 63}, "interband_ε2": {"0.5 eV": 82, "0.75 eV": 69, "1 eV": 57, "1.25 eV": 48, "1.5 eV": 29, "2 eV": 23, "3 eV": 13, "5 eV": 5.0}, "plasmonic_quality_−ε1/ε2_at_633_nm": 0.61, "colour_CIELAB": {"L*": 87, "a*": -3, "b*": 3, "C*": 4}, "sunlight_absorbed_by_an_opaque_piece_percent": 28, "daylight_through_a_10_nm_film_percent": 17, "width_of_hyperbolic_range_eV": 0.0, "absorption_of_a_small_sphere_in_water_um2_per_um3": {"400 to 700 nm": 12, "700 to 1350 nm": 3.3}, "mean_interband_ε2_from_800_to_2500_nm": 56}, "structure": {"cell": {"a": 3.358, "b": 12.575, "c": 5.449}, "sites": [["Ag", "2a", 0, 0, 0], ["Bi", "2b", 0, 0.5, 0.0337], ["Bi", "4d", 0, 0.3113, 0.6383]], "relaxed_in": "r²SCAN+rVV10", "starting_structure": "a calculated one from the Alexandria database"}, "ground_state": {"method": "r²SCAN+rVV10", "program": "dft", "energy_above_hull_meV_per_atom": 164, "magnetic_order": "none"}, "notes_on_the_results": {"notes": ["The free electrons' plasma energy is 6.07 eV (7.2 along a, 4.9 along b and 5.8 along c). The plasmon is given for light polarised along a, where the crystal conducts best. With the transitions between bands, the lowest plasmon lies at 12.11 eV, where that polarisation's ε₁ rises through zero and ε₂, with the free electrons' part, is 0.74.", "Up to 8 eV, the mean ε₂ of the transitions between bands has a local peak of 80 at 0.5 eV. For light polarised along a, the ε₂ of the transitions between bands is already over 1 at 0.3 eV, the lowest energy that is looked at, so no onset is given. A clear window, in which it stays under 1 just above the plasmon, is looked for only where the plasmon lies under 5 eV.", "At 633 nm, by axis, ε is −25 + 21i along a, −2.7 + 20i along b and −16 + 29i along c. Depending on the polarisation, it reflects 79% along a, 57% along b and 71% along c, a contrast of 22 points.", "The absorption of a small sphere of it in water has no strong, clear peak between 0.5 and 5 eV, but rises to 108 μm² per μm³ by 5 eV. The sphere's plasmon needs ε₁ near −3.5 and a small ε₂.", "The remaining notes are on the crystal's structure and ground state.", "Spin–orbit coupling takes the ground state's density of states at the Fermi level from 0.43 to 0.52 per eV per atom."]}, "run_times": {"this_property": ["r²SCAN+rVV10 single point with independent-particle optics (4 atoms, 512 k-points, 32 empty bands): 23 min on 4 vCPUs (AMD EPYC)."]}}